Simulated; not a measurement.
{"formula": "Ba2BiInSe5", "space_group": "Cmc2_1", "property": "point defect", "of": {"defect": "K on Ba's site", "site": ["Ba", "4a", 0, 0.129, 0.3735]}, "method": {"name": "r²SCAN+rVV10 supercell at one k-point, searched from several starting structures in PBEsol, corrected for its size, and set against HSE06's band edges", "program": "VASP 6.6.1, with our DFT code for the band edges and the permittivity, and pydefect 0.10.1 for the correction", "known_error": "Twenty-four acceptors' levels were 0.26 eV from measured ones on average, and mostly too deep; formation energies were 0.5 eV off for Schottky and Frenkel pairs, nearly all in halides, and a like calculation of neutral oxygen vacancies was 0.8 eV off."}, "notes": ["Charges from +1 to −1 were calculated, in a supercell of 54 atoms whose images lie 11.5 Å apart. There, at one mean-value k-point, away from Γ, VASP relaxed eleven defect structures with PBEsol, and then, with r²SCAN+rVV10, the best at each charge that the defect held. A relaxation stops, often at its first step in the second functional, once it is predicted to gain under 4 meV more in the first or 8 meV in the second, and that gain is counted. One that runs out of steps may have up to 50 meV left. The size correction (after Kumagai and Oba) uses a static permittivity of 16 to 37 by axis. Of two sites it is on the one that is lowest at a charge of −1, by 0.01 eV in PBEsol. Its other charges were started only there, and on another site its levels may differ."], "caution": "Some of these results are doubtful; see the notes after them.", "values": {"host_band_gap_eV": 1.78, "stable_charges": [1, -1], "further_charges_may_be_stable": true, "transition_levels": [{"charges": "+1/-1", "above_valence_band_eV": 0.06, "below_conduction_band_eV": 1.72}], "formation_energy_with_fermi_level_at_valence_band_top_eV": {"+1": 0.85, "-1": 0.97}, "formation_energy_with_fermi_level_in_mid_gap_eV": 0.08, "growth_for_these_energies": {"favours_the_defect": "most", "chemical_potentials_from_elements_at_0_K_eV": {"K": -2.57, "Ba": -5.03}, "in_equilibrium_with": ["solid BaSe₃ from the Materials Project", "solid BaIn₂Se₄ from the Materials Project", "solid KBiSe₂", "solid KInSe₂ (structure by analogy)"]}}, "structure": {"cell": {"a": 4.325, "b": 19.093, "c": 13.23}, "sites": [["Ba", "4a", 0, 0.1134, 0], ["Ba", "4a", 0, 0.129, 0.3735], ["Bi", "4a", 0, 0.2163, 0.6632], ["In", "4a", 0, 0.442, 0.2438], ["Se", "4a", 0, 0.045, 0.6322], ["Se", "4a", 0, 0.2847, 0.0177], ["Se", "4a", 0, 0.3125, 0.32], ["Se", "4a", 0, 0.3585, 0.6843], ["Se", "4a", 0, 0.4957, 0.914]], "relaxed_in": "r²SCAN+rVV10", "starting_structure": "a measured one from the Crystallography Open Database"}, "ground_state": {"method": "r²SCAN+rVV10", "program": "our DFT code", "energy_above_hull_meV_per_atom": 0, "magnetic_order": "none"}, "notes_on_the_results": {"notes": ["Aligned by the mean electrostatic potential, HSE06's valence-band top lies 0.20 eV below r²SCAN+rVV10's, and its conduction-band bottom 0.18 eV above r²SCAN+rVV10's, whose gap is 1.40 eV with the supercell's settings. These values leave out spin–orbit coupling, which narrows the ground state's gap by 0.10 eV. Unless it is said below, a deep level stays put while those edges move, so its depth changes by that edge's shift.", "The level (+1/−1) takes more than one electron at once, but there the charge 0 lies 0.04 eV higher by a hydrogen-like estimate, so near that a negative U isn't shown.", "At a charge of −1, it has 8 Se at 3.29 to 3.84 Å, where Ba had 8 Se at 3.26 to 3.78 Å. At a charge of +1, it has 8 Se at 3.08 to 3.82 Å, where Ba had 8 Se at 3.26 to 3.78 Å, and lies 0.3 Å off the site, and one Se atom has moved 1.4 Å off its site, and two Se have formed a bond of 2.41 Å.", "With the Fermi level less than 0.81 eV below the conduction-band bottom its energy is below zero, so it would form until it had pushed the Fermi level back.", "The level (+1/−1) lies so near the valence-band top that the charge +1 may not be stable. This K has no valence electron left to give once the defect's charge is −1, so at +1 the further holes are on the host's atoms. Only the nearest neighbours are listed, so longer bonds may be left out.", "The remaining notes are on the crystal's structure and ground state.", "Spin–orbit coupling narrows the gap in r²SCAN+rVV10 little, if at all. In our tests on such compounds of Pb, Bi or Po, that gap was typically 20 to 30% narrower than HSE06's, which may itself be too wide."]}, "run_times": {"this_property": ["Our DFT code, r²SCAN single point, 2 runs (18 atoms): 53 s (20 k-points) and 2.5 min (80 k-points) on 4 vCPUs (Intel Xeon).", "Our DFT code, r²SCAN single point with band energies (18 atoms, 20 k-points, bands at 48 k-points): 37 s on 16 vCPUs (AMD EPYC).", "Our DFT code, r²SCAN single point with band energies, 3 runs (18 atoms): from 70 s (20 k-points, bands at 6 k-points) to 82 s (60 k-points, bands at 4 k-points) on 4 vCPUs (Intel Xeon), summing to 3.9 min.", "Our DFT code, HSE06 single point with band energies (18 atoms, 24 k-points, bands at 1 k-point): 3.5 min on 32 vCPUs (AMD EPYC).", "Our DFT code, r²SCAN DFPT Γ-point phonons, permittivity and Born charges with their ground state (18 atoms, 40 k-points, further k-points of its own for the field's response): 18 min on 4 vCPUs (Intel Xeon 6975P-C).", "pydefect, finite-size charge corrections, 18 runs: 2 to 3 s each on 4 vCPUs, summing to 44 s.", "Its runs, timed or not, include those on the perfect crystal, and any on an element, but not those behind its hull of competing phases."]}}